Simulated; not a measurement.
{"formula": "MgNiPt2O6", "space_group": "Cmmm", "property": "relaxed structure and formation energy", "method": {"name": "r²SCAN+U (U = 2.4 eV on Ni)", "program": "our DFT code", "known_error": "On oxides and halides with a U in our tests, it missed measured formation enthalpies by 0.03 eV per atom and volumes by 1% on average. Its competing phases and elements may have used any of our builds. Put on one zero, their energies agreed within 0.13 meV per atom in nine of ten, but about one magnetic run in fifty ended in another state."}, "notes": ["A learned potential took the relaxation's first steps, and DFT finished it. No distortion of lower symmetry was looked for, except any that an order of spins or orbitals brings, so the crystal may be unstable against one.", "The values with spin–orbit coupling rest on a further run, with no atom moved. All the others leave it out. In our tests on six compounds, our DFT code and VASP differed by 0.01 eV per atom on average in the coupling's effect on the formation energy.", "The hull is built from a list of measured and predicted phases of these elements, in the same method. Most of those were relaxed by a learned potential and then loosely by DFT, which in a few left the potential's cell as it was.", "The energies of the metals with a U, and of O₂, F₂ and Cl₂, each have a shift that is fitted to measured formation enthalpies.", "A label such as O1 counts that element's sites, in the structure's order.", "The formation energy is relative to hcp Mg, Ni's fitted energy, fcc Pt and O₂'s fitted energy.", "Our list of phases has no other structure of this formula, so none was compared.", "In a compound of low-spin Fe, Co or Ni without moments, the gap in r²SCAN+U can be too wide as well as too narrow."], "structure": {"cell": {"a": 6.905, "b": 9.739, "c": 3.148}, "sites": [["Mg", "2a", 0, 0, 0], ["Ni", "2b", 0.5, 0, 0], ["Pt", "4f", 0.25, 0.25, 0.5], ["O", "4j", 0, 0.1436, 0.5], ["O", "8p", 0.1988, 0.3744, 0]], "relaxed_in": "r²SCAN+U (U = 2.4 eV on Ni)", "before_relaxation": {"source": "a calculated one, made by putting other elements into a structure from the Materials Project or the Crystallography Open Database and relaxing it with the learned potential PET-OMat", "space_group": "Cmmm", "cell": {"a": 7.026, "b": 9.862, "c": 3.189}, "sites": [["Mg", "2a", 0, 0, 0], ["Ni", "2b", 0.5, 0, 0], ["Pt", "4f", 0.25, 0.25, 0.5], ["O", "4j", 0, 0.145, 0.5], ["O", "8p", 0.2014, 0.3739, 0]]}}, "values": {"formation_energy_eV_per_atom": -1.289, "energy_above_hull_meV_per_atom": 16, "band_gap_eV": 1.53, "gap_is_direct": false, "least_direct_gap_eV": 1.56, "density_g_per_cm3": 8.93, "volume_Å3_per_atom": 10.58, "magnetic_order": "none", "formation_energy_with_spin_orbit_eV_per_atom": -1.305, "band_gap_with_spin_orbit_eV": 1.56, "least_direct_gap_with_spin_orbit_eV": 1.56, "dimensions_of_bonding": 3, "is_polar": false, "nearest_neighbours_Å": {"Ni–O": 1.84, "Pt–O": 2.01, "Mg–O": 2.11}, "neighbours": {"Mg": "8 O (4 at 2.11 and 4 at 2.41 Å) [distorted MgO₈ cube]", "Ni": "4 O at 1.84 Å [NiO₄ square, angles 83 to 97°]", "Pt": "6 O (2 at 2.01 and 4 at 2.02 Å) [PtO₆ octahedron, angles 77 to 103°]", "O1": "2 Pt at 2.01 Å and 2 Mg at 2.11 Å", "O2": "1 Ni at 1.84 Å, 2 Pt at 2.02 Å and 1 Mg at 2.41 Å"}, "shortest_distances_of_other_pairs_Å": {"Mg–Mg": 3.15, "Ni–Ni": 3.15, "Pt–Pt": 3.15, "Mg–Pt": 3.37, "Ni–Pt": 3.37, "Mg–Ni": 3.45}, "lowest_mixture_of_other_formulas": [{"formula": "PtO2", "space_group": "Pnnm", "share_of_atoms": 0.45, "formation_energy_eV_per_atom": -0.724, "structure_is_from": "the Materials Project"}, {"formula": "Mg2PtO4", "space_group": "C2", "share_of_atoms": 0.35, "formation_energy_eV_per_atom": -2.094, "structure_is_by_analogy": true}, {"formula": "NiO", "space_group": "Fm-3m", "share_of_atoms": 0.2, "formation_energy_eV_per_atom": -1.234, "structure_is_from": "the Materials Project"}], "energy_above_that_mixture_meV_per_atom": 16}, "notes_on_the_results": {"notes": ["Through its 8 O, Mg shares edges with 2 Mg, 2 Ni and 8 Pt. Through its 4 O, Ni shares edges with 2 Mg, and corners with 8 Pt. Through its 6 O, Pt shares edges with 4 Mg and 2 Pt, and corners with 4 Ni and 2 Pt (Pt–O–Pt 118°).", "This is the lowest state found from five collinear starts. With the two compared states relaxed and with the full k-points, this state lies 649 meV per Ni below parallel spins.", "Occupations of the d shells' natural orbitals, out of 1 for each spin, with U = 2.4 eV on Ni: Ni, 0.99, 0.98, 0.97, 0.93, 0.38 in both spins.", "The band gap is indirect, from the zone-boundary point k = (0, 1, 0.5) to a point near k = (0, 1, 0.33). The least direct gap lies at a point near k = (0, 0.74, 0.5). Here k is in the reciprocal axes of the conventional cell."]}, "run_times": {"relaxation_and_ground_state": ["Our DFT code, r²SCAN+U single point, 3 runs (10 atoms): from 8 s (72 k-points) to 18 s (384 k-points) on 4 vCPUs (AMD EPYC), summing to 44 s.", "Our DFT code, r²SCAN+U relaxation (10 atoms, 105 k-points, 6 steps): 19 s on 4 vCPUs (AMD EPYC).", "Our DFT code, r²SCAN+U single point, 7 runs: from 6 s (10 atoms, 72 k-points, light settings) to 36 s (20 atoms, 72 k-points, spin-polarised, light settings) on 4 vCPUs (AMD EPYC), summing to 2.7 min.", "Our DFT code, r²SCAN+U relaxation, 3 runs (10 atoms, spin-polarised): from 16 s (160 k-points, 4 steps) to 17 s (336 k-points, 2 steps) on 16 vCPUs (AMD EPYC), summing to 50 s.", "Our DFT code, r²SCAN+U single point with band energies, 2 runs (10 atoms, 384 k-points): 15 s (bands at 24 k-points) and 23 s (bands at 103 k-points) on 4 vCPUs (AMD EPYC).", "Our DFT code, r²SCAN+U+SOC single point with band energies (10 atoms, 72 k-points, bands at 11 k-points): 53 s on 4 vCPUs (AMD EPYC).", "Together these used 35 vCPU-minutes."]}}